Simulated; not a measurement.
{"formula": "Re4Xe3O10F14", "space_group": "P-1", "property": "refractive index and optical absorption", "method": {"name": "r²SCAN+rVV10 by independent particles, moved to HSE06's gap, without excitons, local fields, phonons or spin–orbit coupling", "program": "dft", "known_error": "In our tests on three crystals of molecules or rare-gas atoms the refractive index was 6 to 9% too high, partly because their relaxed cells are denser than the measured ones."}, "notes": ["If p, d or f levels of Re and Xe form a band edge, spin–orbit coupling mixes them, which can brighten a weak or forbidden transition, though not one that parity forbids, and can shrink the spread between polarisations.", "The onsets rest on HSE06's gap, which is too narrow in such crystals, and leave out excitons, which lower a real edge and so take back much of that error, or reverse it. In our two tests, that gap lay 0.3 and 0.4 eV above the measured edge of absorption.", "Coordinates of k are in the reciprocal axes of the conventional cell.", "The remaining notes are on the crystal's structure and ground state.", "In a crystal of molecules, the gap in r²SCAN+rVV10 was typically 35 to 45% narrower than by G₀W₀ in our tests."], "values": {"refractive_index_at_long_wavelengths": 1.87, "electronic_permittivity": 3.51, "refractive_index_at_589_nm": 1.93, "refractive_index_at_589_nm_by_polarisation": {"at 28° from b": 1.76, "at 52° from c": 1.85, "at 38° from c": 2.17}, "birefringence_at_long_wavelengths": 0.349, "birefringence_at_589_nm": 0.411, "abbe_number": 19, "onset_of_direct_absorption_at_1_per_μm_eV": 3.73, "onset_above_band_gap_eV": 0.48, "onset_of_direct_absorption_at_10_per_μm_eV": 3.91, "direct_absorption_at_589_nm_per_μm": 0, "efficiency_of_an_ideal_solar_cell_0.5_μm_thick_by_direct_absorption_percent": 0.7}, "structure": {"cell": {"a": 7.673, "b": 8.111, "c": 9.865, "alpha": 90.45, "beta": 71.07, "gamma": 61.31}, "sites": [["Re", "2i", 0.0245, 0.4883, 0.2559], ["Re", "2i", 0.438, 0.8174, 0.2064], ["Xe", "1a", 0, 0, 0], ["Xe", "2i", 0.3371, 0.8383, 0.6305], ["O", "2i", 0.0929, 0.3207, 0.1151], ["O", "2i", 0.175, 0.9829, 0.2612], ["O", "2i", 0.2248, 0.3787, 0.3165], ["O", "2i", 0.2523, 0.7676, 0.8222], ["O", "2i", 0.4894, 0.7082, 0.0411], ["F", "2i", 0.1207, 0.6282, 0.1379], ["F", "2i", 0.1419, 0.2722, 0.6092], ["F", "2i", 0.1729, 0.5609, 0.612], ["F", "2i", 0.2532, 0.35, 0.812], ["F", "2i", 0.4067, 0.6371, 0.3097], ["F", "2i", 0.4353, 0.9136, 0.3999], ["F", "2i", 0.4623, 0.0179, 0.8571]], "relaxed_in": "r²SCAN+rVV10", "starting_structure": "a calculated one from the Materials Project"}, "ground_state": {"method": "r²SCAN+rVV10", "program": "dft", "energy_above_hull_meV_per_atom": 136, "magnetic_order": "none"}, "notes_on_the_results": {"notes": ["Every transition is moved up by 1.18 eV, which makes the least direct gap 3.25 eV, as in HSE06. That is also its band gap, to within 0.02 eV.", "The transition across r²SCAN+rVV10's least direct gap, at the zone-boundary point k = (0.5, 0, 0), is forbidden or nearly so: its Kane energy 2|p|²/m is under 0.01 eV. The first transition at that point whose mean Kane energy is 1 eV or more lies 2.57 eV higher.", "Direct absorption that is under 1 per μm, but can still matter in a thick piece, begins at the least direct gap of 3.25 eV.", "Some polarisation reaches 1 per μm at 3.31 eV, and each has done so by 4.29 eV. But they don't all reach it at once until 4.47 eV.", "Up to 10 eV, the mean ε₂, smoothed by 0.1 eV, has peaks of 3.1 at 4.0 eV, 0.43 at 4.8 eV and 7.6 at 6.3 eV."]}, "run_times": {"this_property": ["HSE06 single point with band energies (31 atoms, 3×3×3 k-mesh, bands at 7 k-points): 20 s on 32 vCPUs (AMD EPYC).", "r²SCAN+rVV10 single point with independent-particle optics (31 atoms, 48 k-points, 243 bands, k·p interpolation between the k-points): 59 s on 16 vCPUs (Intel Xeon).", "r²SCAN+rVV10 single point with independent-particle optics (31 atoms, 48 k-points, 1 k-point for the optics, 66 empty bands): 61 s on 16 vCPUs (AMD EPYC).", "Together these used 43 vCPU-minutes."]}}